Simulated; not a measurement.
{"formula": "TlCaBiCl6", "space_group": "P-31c", "property": "refractive index and optical absorption", "method": {"name": "r²SCAN with spin–orbit coupling, by independent particles, with the shift that would give HSE06's gap without the coupling, and without excitons, local fields or phonons", "program": "dft", "known_error": "In our tests it missed 15 measured gaps of compounds of Tl, Pb or Bi by 0.4 eV on average, mostly too low, and eight refractive indices were 4% too high."}, "notes": ["Each transition is smeared by 0.1 eV, which limits how well an onset is placed.", "In our tests on five halides of Tl or Pb, HSE06's gap with the coupling was 0.4 to 1.0 eV narrower than the measured one.", "The remaining notes are on the crystal's structure and ground state.", "Without spin–orbit coupling, the gap in r²SCAN+rVV10 of a compound of Pb, Bi or Po can be far wider than the real one, as it is in PbTe and Bi₂Te₃.", "With spin–orbit coupling a gap in r²SCAN+rVV10 is usually too narrow, so it needn't be nearer the real one than the gap without."], "values": {"refractive_index_at_long_wavelengths": 1.93, "electronic_permittivity": 3.72, "refractive_index_at_589_nm": 2.01, "refractive_index_at_589_nm_by_polarisation": {"across c": 2.02, "along c": 2.0}, "birefringence_at_long_wavelengths": 0.02, "birefringence_at_589_nm": 0.019, "abbe_number": 14, "onset_of_direct_absorption_at_1_per_μm_eV": 3.24, "onset_above_band_gap_eV": 0.02, "onset_of_direct_absorption_at_10_per_μm_eV": 3.67, "direct_absorption_at_589_nm_per_μm": 0, "efficiency_of_an_ideal_solar_cell_0.5_μm_thick_by_direct_absorption_percent": 2.5}, "structure": {"cell": {"a": 7.118, "c": 13.081}, "sites": [["Tl", "2b", 0, 0, 0], ["Ca", "2c", "1/3", "2/3", 0.25], ["Bi", "2d", "2/3", "1/3", 0.25], ["Cl", "12i", 0.0012, 0.3726, 0.6321]], "relaxed_in": "r²SCAN+rVV10", "starting_structure": "a calculated one from the Alexandria database"}, "ground_state": {"method": "r²SCAN+rVV10", "program": "dft", "energy_above_hull_meV_per_atom": 33, "magnetic_order": "none"}, "notes_on_the_results": {"notes": ["Every transition is moved up by 0.46 eV, which without the coupling would make the least direct gap 4.44 eV, as in HSE06. The coupling narrows r²SCAN's least direct gap by 1.22 eV, to 2.76 eV, which the shift makes 3.23 eV. It narrows r²SCAN's band gap by 1.18 eV, and the same change turns the 4.40 eV in HSE06 into 3.22 eV.", "The polarisations' onsets lie close together: their spread, from where one reaches 1 per μm to where all do, is 0.02 eV.", "Up to 10 eV, the mean ε₂, smoothed by 0.1 eV, has peaks of 3.0 at 4.0 eV, 4.8 at 5.5 eV and 5.1 at 7.0 eV.", "Without the coupling, by the same functional and shift, absorption would reach 1 per μm at 4.46 eV, which is 0.06 eV above its band gap of 4.40 eV; the index at 589 nm would be 1.95; the Abbe number would be 20.8; a film's efficiency would be 0.0%."]}, "run_times": {"this_property": ["r²SCAN single point, 2 runs (18 atoms): 13 s (32 k-points) and 19 s (75 k-points) on 4 vCPUs (Intel Xeon).", "r²SCAN single point with band energies, 3 runs (18 atoms, 32 k-points): from 11 s (bands at 21 k-points) to 20 s (bands at 24 k-points) on 16 vCPUs (Intel Xeon), summing to 47 s.", "HSE06 single point with band energies (18 atoms, 12 k-points, bands at 4 k-points): 65 s on 16 vCPUs (Intel Xeon).", "r²SCAN+SOC single point with band energies (18 atoms, 32 k-points, with a search for the band edges over many further k-points): 25 s on 16 vCPUs (Intel Xeon).", "r²SCAN+SOC single point with independent-particle optics (18 atoms, 48 k-points, 1,296-point k-mesh for the optics, 380 bands): 12 min on 16 vCPUs (Intel Xeon).", "r²SCAN single point with independent-particle optics (18 atoms, 48 k-points, 1,296-point k-mesh for the optics, 190 bands): 1.7 min on 16 vCPUs (Intel Xeon).", "r²SCAN single point with independent-particle optics (18 atoms, 48 k-points, 190 bands, k·p interpolation between the k-points): 76 s on 4 vCPUs (Intel Xeon).", "Together these used 4.3 vCPU-hours."]}}